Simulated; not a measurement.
{"formula": "Ba2Au6Ge", "space_group": "P-3m1", "property": "relaxed structure and formation energy", "method": {"name": "r²SCAN", "program": "our DFT code", "known_error": "On alloys and other crystals with few anions or none in our tests, it missed measured formation enthalpies by 0.05 eV per atom and volumes by 1.5% on average. Its competing phases and elements may have used any of our builds. Put on one zero, their energies agreed within 0.13 meV per atom in nine of ten, but about one magnetic run in fifty ended in another state."}, "notes": ["A learned potential took the relaxation's first steps, and DFT finished it. No distortion of lower symmetry was looked for, except any that an order of spins or orbitals brings, so the crystal may be unstable against one.", "The values with spin–orbit coupling rest on a further run, with no atom moved. All the others leave it out. In our tests on six compounds, our DFT code and VASP differed by 0.01 eV per atom on average in the coupling's effect on the formation energy.", "The hull is built from a list of measured and predicted phases of these elements, in the same method. Most of those were relaxed by a learned potential and then loosely by DFT, which in a few left the potential's cell as it was.", "In our tests the cohesive energies of 22 transition metals missed by 0.4 eV per atom on average, and a compound carries its elements' errors in proportion.", "The states at the Fermi level are averaged over about 0.1 eV.", "The formation energy is relative to bcc Ba, fcc Au and diamond Ge.", "Our list of phases has no other structure of this formula, so none was compared."], "values": {"formation_energy_eV_per_atom": -0.506, "energy_above_hull_meV_per_atom": 107, "cohesive_energy_eV_per_atom": 3.67, "band_gap_eV": 0.0, "states_at_fermi_level_per_eV_per_atom": 0.3, "unenhanced_sommerfeld_coefficient_mJ_per_K2_per_mol_of_atoms": 0.7, "density_g_per_cm3": 12.03, "volume_Å3_per_atom": 23.45, "magnetic_order": "none", "formation_energy_with_spin_orbit_eV_per_atom": -0.486, "band_gap_with_spin_orbit_eV": 0.0, "states_at_fermi_level_with_spin_orbit_per_eV_per_atom": 0.31, "dimensions_of_bonding": 3, "is_polar": false, "nearest_neighbours_Å": {"Au–Ge": 2.75, "Ba–Au": 3.33}, "neighbours": {"Ba": "12 Au (6 at 3.33, 3 at 3.35 and 3 at 3.51 Å)", "Au": "1 Ge at 2.75 Å, 6 Au (2 at 2.92, 2 at 2.96 and 2 at 3.44 Å) and 4 Ba (2 at 3.33, 1 at 3.35 and 1 at 3.51 Å)", "Ge": "6 Au at 2.75 Å [octahedron, angles 77 to 103°]"}, "shortest_distances_of_other_pairs_Å": {"Ba–Ge": 3.82}, "lowest_mixture_of_other_formulas": [{"formula": "BaAu3Ge", "space_group": "P4/nmm", "share_of_atoms": 0.556, "formation_energy_eV_per_atom": -0.582, "structure_is_by_analogy": true}, {"formula": "BaAu2", "space_group": "P6/mmm", "share_of_atoms": 0.222, "formation_energy_eV_per_atom": -0.816, "structure_is_from": "the Materials Project"}, {"formula": "BaAu5", "space_group": "P6/mmm", "share_of_atoms": 0.222, "formation_energy_eV_per_atom": -0.486, "structure_is_from": "the Materials Project"}], "energy_above_that_mixture_meV_per_atom": 107}, "structure": {"cell": {"a": 6.398, "c": 5.954}, "sites": [["Ba", "2d", "1/3", "2/3", 0.1648], ["Au", "6i", 0.1792, 0.8208, 0.6802], ["Ge", "1a", 0, 0, 0]], "relaxed_in": "r²SCAN", "before_relaxation": {"source": "a calculated one from the Alexandria database", "space_group": "P-3m1", "cell": {"a": 6.459, "c": 6.045}, "sites": [["Ba", "2d", "1/3", "2/3", 0.1646], ["Au", "6i", 0.1785, 0.8215, 0.6794], ["Ge", "1a", 0, 0, 0]]}}, "notes_on_the_results": {"notes": ["No lower state came from starting with parallel spins.", "Its electrons could fill whole bands, but these overlap the next by at least 1.80 eV."]}, "run_times": {"relaxation_and_ground_state": ["The learned potential PET-MAD, first guess at the structure, which DFT may not use (9 atoms): 21 s on 4 vCPUs (Intel Xeon).", "Our DFT code, r²SCAN single point, 5 runs (9 atoms): from 15 s (48 k-points, spin-polarised) to 25 s (180 k-points, spin-polarised, light settings) on 4 vCPUs (Intel Xeon), summing to 99 s.", "Our DFT code, r²SCAN relaxation (9 atoms, 180 k-points, 5 steps): 9 s on 16 vCPUs (Intel Xeon).", "Our DFT code, r²SCAN single point with band energies (9 atoms, 252 k-points, bands at 143 k-points): 26 s on 16 vCPUs (Intel Xeon).", "Our DFT code, r²SCAN single point with density of states (9 atoms, 5×5×5 k-mesh, 10×10×10 k-mesh for the density of states): 13 s on 16 vCPUs (Intel Xeon).", "Our DFT code, r²SCAN+SOC single point with density of states (9 atoms, 5×5×5 k-mesh, 10×10×10 k-mesh for the density of states): 28 s on 16 vCPUs (Intel Xeon).", "Together these used 28 vCPU-minutes."]}}